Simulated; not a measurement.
{"formula": "Y3ScC2S2", "space_group": "P3m1", "property": "orbital make-up of the electronic states", "method": {"name": "r²SCAN, with Löwdin's projections of the states", "program": "our DFT code", "known_error": "In our tests on 61 crystals, our DFT code and VASP agreed within 0.05 eV on a centre and 1 point on a share nine times in ten, but another choice of orbitals often changes a share by 10 to 60% of itself, and typically moves a centre by 0.1 eV, or by 0.3 for an early metal's d and 0.7 for a metal's p."}, "notes": ["Our DFT code projects the states on free atoms' orbitals, made orthogonal by Löwdin's method, and our own script averages over energy, so counts and shares are approximate.", "A shell's centre is the mean energy of the middle 80% of its filled states, over all its element's atoms, and its marks are the means around their 10% and 90% points. Its count includes its share of the bonds, so a formally empty shell has one too.", "Energies are from the valence-band top, and states are counted down to −17 eV. A shell may have gaps between its marks, so its centre is a mean and needn't be a level. Weight in a distant band can pull a mark far out, and the centre too.", "The shares of the highest filled and the lowest empty state are means over any states that are degenerate with them. Those within 0.3 eV can differ, since a flatter band nearby can outweigh that state.", "The rest of the states lies in shells that aren't named, such as most elements' outer s, or in no orbital, as between the atoms. Most metals' empty p shells aren't projected on, so their neighbours' counts and shares take in part of that weight.", "The d shells of Y and Sc are wide enough to take in part of the neighbours' states, so their weight in the filled states can be too high."], "caution": "The crystal's structure or ground state is in some doubt; see the notes after the results.", "values": {"filled_shells": {"Y 4d": {"electrons_per_atom": 1.9, "centre_eV": null, "lower_mark_eV": null, "upper_mark_eV": -0.7}, "Sc 3d": {"electrons_per_atom": 1.6, "centre_eV": null, "lower_mark_eV": null, "upper_mark_eV": -0.8}, "C 2p": {"electrons_per_atom": 3.5, "centre_eV": -1.11, "lower_mark_eV": -2.1, "upper_mark_eV": -0.6}, "S 3p": {"electrons_per_atom": 4.8, "centre_eV": -3.46, "lower_mark_eV": -4.5, "upper_mark_eV": -1.9}}, "shares_within_0.3_eV_of_the_valence_band_top_percent": {"C 2p": 51, "S 3p": 24, "Y 4d": 19, "Sc 3d": 5, "the rest": 2}, "shares_within_0.3_eV_of_the_conduction_band_bottom_percent": {"Y 4d": 68, "Sc 3d": 22, "C 2p": 4, "S 3p": 2, "the rest": 4}, "shares_of_the_highest_filled_state_percent": {"C 2p": 52, "S 3p": 31, "Y 4d": 12, "Sc 3d": 3, "the rest": 2}, "shares_of_the_lowest_empty_state_percent": {"Y 4d": 71, "Sc 3d": 24, "the rest": 4}}, "structure": {"cell": {"a": 3.648, "c": 12.659}, "sites": [["Y", "1a", 0, 0, 0], ["Y", "1a", 0, 0, 0.2998], ["Y", "1b", "1/3", "2/3", 0.5133], ["Sc", "1b", "1/3", "2/3", 0.7992], ["C", "1c", "2/3", "1/3", 0.4068], ["C", "1c", "2/3", "1/3", 0.8945], ["S", "1a", 0, 0, 0.6643], ["S", "1b", "1/3", "2/3", 0.1502]], "relaxed_in": "r²SCAN", "starting_structure": "a calculated one from the Open Quantum Materials Database"}, "ground_state": {"method": "r²SCAN", "program": "our DFT code", "energy_above_hull_meV_per_atom": 49, "magnetic_order": "none"}, "notes_on_the_results": {"notes": ["Part of Y 4d lies far down, among the s bands, which pull its lower mark down to −9.7 eV, and can pull its centre too, which comes out at −2.79 eV, so neither is given as a value.", "Part of Sc 3d lies far down, among the s bands, which pull its lower mark down to −7.7 eV, and can pull its centre too, which comes out at −2.23 eV, so neither is given as a value.", "The remaining notes are on the crystal's structure and ground state.", "In r²SCAN, a gap as narrow as this crystal's is often half the real one, or less."]}, "run_times": {"this_property": ["Our DFT code, r²SCAN single point with density of states (8 atoms, 243 k-points, 1,620-point k-mesh for the density of states): 12 s on 16 vCPUs (AMD EPYC)."]}}